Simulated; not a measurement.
{"formula": "KCaF3", "space_group": "Pm-3m", "property": "electric field gradients and quadrupole couplings", "method": {"name": "r²SCAN", "program": "dft", "known_error": "In our tests on 74 crystals, 83 quadrupole couplings of various elements lay typically 10% from the measured ones, and within 25% four times in five, though small ones can be far off."}, "notes": ["The gradients are for atoms at rest. Vzz is the tensor's principal value of largest size.", "The remaining notes are on the crystal's structure and ground state.", "A real form can lie above another if it is made at high pressure or temperature. DFT can also misrank two forms, as r²SCAN puts rutile above anatase, and hcp Co above bcc.", "The gap of a halide in r²SCAN is typically 25 to 35% too narrow, by our tests."], "caution": "The crystal's structure or ground state is in some doubt; see the notes after the results.", "values": {"sites": {"K": {"Vzz_1e21_V_per_m2": 0.0}, "Ca": {"Vzz_1e21_V_per_m2": 0.0}, "F": {"Vzz_1e21_V_per_m2": -0.3, "asymmetry": 0.0, "Vzz_axis": "along ⟨100⟩ (towards a neighbouring Ca)"}}}, "structure": {"cell": {"a": 4.416}, "sites": [["K", "1a", 0, 0, 0], ["Ca", "1b", 0.5, 0.5, 0.5], ["F", "3c", 0, 0.5, 0.5]], "relaxed_in": "r²SCAN", "starting_structure": "a calculated one from the Materials Project"}, "ground_state": {"method": "r²SCAN", "program": "dft", "energy_above_hull_meV_per_atom": 30, "magnetic_order": "none"}, "notes_on_the_results": {"notes": ["Among the atoms of F, Vzz lies along 3 different directions.", "By Löwdin's projections, F's p orbital along the axis of Vzz holds 1.88 electrons, and the two across it 1.91 each on average. These counts move charge from anions to cations, so they compare only between sites with like neighbours, and to about 0.03 electron. In our tests an imbalance of under 0.2 electron followed the gradient poorly.", "The remaining notes are on the crystal's structure and ground state.", "Another structure of this formula, one from the Materials Project in space group Pnma, lies 29 meV per atom below the crystal."]}, "run_times": {"this_property": ["r²SCAN single point with electric field gradients (5 atoms, 500 k-points): 3 s on 4 vCPUs (AMD EPYC).", "r²SCAN single point (5 atoms, 500 k-points): 4 s on 4 vCPUs (AMD EPYC).", "Together these used 28 vCPU-seconds."]}}